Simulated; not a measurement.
{"formula": "PrLuSe3", "space_group": "Cmcm", "property": "relaxed structure and ground state", "method": {"name": "BLYP", "program": "our DFT code", "in_general": "The crystal is relaxed with density functional theory in our DFT code, a plane-wave PAW code, using BLYP, a GGA functional, with spin. DFT starts from a learned potential's guess (PET-MAD or PET-OMat) where that lies near the starting structure, and from the starting structure too where the guess goes far. A few collinear magnetic orders are tried wherever a moment survives, and the relaxation keeps the starting symmetry unless such an order lowers it. All this is at 0 K, for perfectly ordered crystals, without zero-point energy, spin–orbit coupling, a Hubbard U or long-range dispersion forces.", "caveats": ["Holding 4f in the core can leave false steps in formation energy against La and Lu, which keep it in the valence. We haven't measured them in BLYP. A frozen 4f shell overstates the lanthanides' contraction. In our r²SCAN tests against measured cells, insulators' volumes were typically 2% too large with Pr or Nd and 1 to 2% too small with Dy to Tm, against 0.5% too large with Y, La or Lu.", "Our PAW files hold the 4f electrons of Pr in the core, as those of a trivalent ion, so its 4f moments and levels are left out unless a method treats that shell by name."]}, "notes": ["Pr is calculated as trivalent, with its 4f electrons held in the core, so their moment and levels are left out. Its PAW file is pslibrary's, regenerated by Quantum ESPRESSO 7.5's atomic code with an added f projector that was set by agreement with VASP.", "Holding 4f in the core can leave false steps in formation energy against La and Lu, which keep it in the valence. We haven't measured them in BLYP. A frozen 4f shell overstates the lanthanides' contraction. In our r²SCAN tests against measured cells, insulators' volumes were typically 2% too large with Pr or Nd and 1 to 2% too small with Dy to Tm, against 0.5% too large with Y, La or Lu."], "values": {"volume_Å3_per_atom": 28.1, "density_g_per_cm3": 6.53, "formation_energy_eV_per_atom": -1.897, "band_gap_eV": 0.69, "least_direct_gap_eV": 1.07, "magnetic_order_without_4f_moments": "none"}, "structure": {"cell": {"a": 4.115, "b": 13.455, "c": 10.151}, "sites": [["Pr", "4c", 0, 0.2523, 0.25], ["Lu", "4a", 0, 0, 0], ["Se", "4c", 0, 0.9131, 0.25], ["Se", "8f", 0, 0.3589, 0.562]], "relaxed_in": "BLYP", "starting_structure": "a measured one from the Crystallography Open Database", "before_relaxation": {"space_group": "Cmcm", "cell": {"a": 4.005, "b": 12.996, "c": 9.865}, "sites": [["Pr", "4c", 0, 0.2518, 0.25], ["Lu", "4a", 0, 0, 0], ["Se", "4c", 0, 0.9135, 0.25], ["Se", "8f", 0, 0.3562, 0.5623]]}}, "measured": ["Measured at 193 K: a = 4.005 Å, b = 12.996 Å and c = 9.865 Å (Jin et al., Inorganic Chemistry, 2007; COD 4338939). The relaxed volume is 9.5% larger. In the measured cell, the relaxed fractional coordinates put every atom within 0.04 Å of its measured place."], "notes_on_the_results": {"notes": ["Relaxed PrLuSe₃: space group Cmcm, 10 atoms in the primitive cell, 28.10 Å³ per atom, 6.53 g/cm³", "Neighbours: Pr has 8 Se (2 at 2.98, 4 at 3.18 and 2 at 3.48 Å). Lu has 6 Se (2 at 2.79 and 4 at 2.87 Å) [LuSe₆ octahedron, angles 86 to 94°]. Se1 has 2 Lu at 2.79 Å and 2 Pr at 2.98 Å. Se2 has 2 Lu at 2.87 Å (92° apart) and 3 Pr (2 at 3.18 and 1 at 3.48 Å).", "Formation energy: −1.897 eV per atom, from double hcp Pr (space group P6_3/mmc), hcp Lu (space group P6_3/mmc) and trigonal Se (space group P3_121).", "Magnetism: no moments survive from a start with parallel spins. Pr's 4f moment is left out, since its 4f electrons are held in the core.", "Band gap (BLYP): 0.69 eV, indirect, from Γ to the zone-boundary point k = (0, 1, 0). The least direct gap is 1.07 eV, at a point near k = (0, 0.67, 0). Here k is in the reciprocal axes of the conventional cell."]}, "run_times": {"this_calculation": ["Our DFT code, BLYP single point, 3 runs (10 atoms): from 12 s (144 k-points) to 32 s (48 k-points, spin-polarised) on 4 vCPUs, summing to 60 s.", "Our DFT code, BLYP relaxation (10 atoms, 80 k-points, 6 steps): 44 s on 4 vCPUs (AMD EPYC).", "Our DFT code, BLYP single point with band energies, 2 runs (10 atoms, 96 k-points): 26 s (bands at 99 k-points) and 36 s (bands at 15 k-points) on 4 vCPUs.", "Together these used 11 vCPU-minutes."]}}